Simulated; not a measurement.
{"formula": "FeRuPt14", "space_group": "Amm2", "property": "band gap", "method": {"name": "HSE06, without phonons or spin–orbit coupling", "program": "dft", "known_error": "In our tests HSE06 closed several narrow gaps, of up to 0.3 eV, and an optical one of 0.75 eV. A zero can also be false where the real crystal has a lower symmetry."}, "notes": ["The remaining notes are on the crystal's structure and ground state.", "r²SCAN puts the magnetic metals Cr, Fe and Co too low in energy beside many of their compounds, so one that has been made can seem unstable, most of all where that element is among its competing phases.", "The magnetic orders were compared without spin–orbit coupling, which is strong on Ru, and can change which is lowest.", "r²SCAN can give a metal moments that are too large, or that the real one lacks, and can choose the wrong order."], "caution": "Some of these results are doubtful; see the notes after them.", "values": {"band_gap_eV": 0.0}, "structure": {"cell": {"a": 9.172, "b": 5.514, "c": 9.559}, "sites": [["Fe", "2a", 0, 0, 0], ["Ru", "2a", 0, 0, 0.4997], ["Pt", "2b", 0.5, 0, 0.164], ["Pt", "2b", 0.5, 0, 0.6644], ["Pt", "4c", 0.2449, 0, 0.8357], ["Pt", "4c", 0.2465, 0, 0.3356], ["Pt", "4d", 0, 0.2496, 0.2538], ["Pt", "4e", 0.5, 0.2499, 0.9146], ["Pt", "8f", 0.2401, 0.2494, 0.0829]], "relaxed_in": "r²SCAN", "starting_structure": "a calculated one from the Alexandria database"}, "ground_state": {"method": "r²SCAN", "program": "dft", "energy_above_hull_meV_per_atom": 63, "band_gap_eV": 0.0, "band_gap_with_spin_orbit_eV": 0.0, "magnetic_order": "antiferromagnetic"}, "notes_on_the_results": {"notes": ["The moments change markedly in HSE06: one on Ru is 2.26 μB, against 1.45 μB in r²SCAN.", "In a metal a hybrid usually overstates the moments of d electrons, so the larger moment needn't be the right one."]}, "run_times": {"this_property": ["HSE06 single point with band energies (32 atoms, 16 k-points, bands at 8 k-points, spin-polarised): 5.1 min on 32 vCPUs (Intel Xeon).", "HSE06 single point (32 atoms, 16 k-points, spin-polarised): 4.8 min on 16 vCPUs (Intel Xeon).", "Together these used 4.0 vCPU-hours."]}}